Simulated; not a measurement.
{"formula": "YIrF6", "space_group": "R-3", "property": "vacancy", "of": {"defect": "Y vacancy", "charge": 0}, "method": {"name": "r²SCAN supercell, relaxed in a fixed cell", "program": "dft", "known_error": "In 25 pure metals the vacancy's energy was 0.3 eV from the measured one on average and up to 1.1 eV off, and five vacancies other than O's in compounds with a gap were 0.2 to 1.1 eV too low; no alloy or metallic compound was checked, and of magnetic compounds only two oxides, whose O vacancies were 0.3 and 0.9 eV too high."}, "notes": ["Only the neutral defect was calculated, though in a crystal with a gap a charged one may cost less.", "The values leave out spin–orbit coupling.", "The remaining notes are on the crystal's structure and ground state.", "In our tests on compounds of Rh, Ir, Pd, Pt or Au with oxygen or a halogen, the gap in r²SCAN was typically 30 to 50% narrower than HSE06's, which may itself be too wide.", "With spin–orbit coupling a gap in r²SCAN is usually too narrow, so it needn't be nearer the real one than the gap without."], "values": {"formation_energy_with_its_atom_put_in_its_element_eV": null, "element_as": null, "change_of_net_moment_muB": null}, "structure": {"cell": {"a": 5.279, "c": 14.838}, "sites": [["Y", "3a", 0, 0, 0], ["Ir", "3b", 0, 0, 0.5], ["F", "18f", 0.0193, 0.3719, 0.2474]], "relaxed_in": "r²SCAN", "starting_structure": "a calculated one from the Alexandria database"}, "ground_state": {"method": "r²SCAN", "program": "dft", "energy_above_hull_meV_per_atom": 73, "magnetic_order": "none"}, "notes_on_the_results": {"notes": ["Its energy isn't settled. Of the 21 atoms over 5.3 Å away, it moves 2 by more than the 0.5 Å that is allowed. The largest such move is F's 0.72 Å, so the supercell may be too small for it, or the crystal unstable. In a supercell of 64 atoms that repeats every 10.6 Å, the calculation gave 12.47 eV for the vacancy, against hcp Y (space group P6_3/mmc, ferromagnetic in r²SCAN, unlike the real metal; the moments lower that metal by about 40 meV per Y atom). The cell's net moment changed by 3.00 μB. A lone vacancy's energy in this crystal may be very different, so nothing here counts as a value. A learned potential (PET-OMat) gave DFT its first guess. Three further starting structures for DFT had a new bond between two of the vacancy's anions, or one anion moved into the empty site. Those gave no clearly lower form."]}, "run_times": {"this_property": ["The learned potential PET-OMat, relaxations of a supercell with a vacancy (63 atoms, 1 defect position): 1.9 min on 16 vCPUs (AMD EPYC).", "r²SCAN relaxation in a fixed cell, 11 runs (9 k-points): from 15 s (63 atoms, 6 steps) to 2.2 min (63 atoms, spin-polarised, 9 steps) on 16 vCPUs (AMD EPYC), summing to 11 min.", "r²SCAN single point, 23 runs (63 atoms, spin-polarised): from 18 s to 2.1 min (both of those: 9 k-points) on 16 vCPUs (AMD EPYC), summing to 20 min.", "r²SCAN single point, 2 runs (8 atoms): 4 s (72 k-points) and 4 s (128 k-points) on 4 vCPUs (AMD EPYC).", "Together these used 9.0 vCPU-hours.", "Its runs, timed or not, include those on the perfect crystal, but not any shared ones behind its element's energy."]}}